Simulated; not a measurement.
{"formula": "NdVO4", "space_group": "I4_1/amd", "property": "the optical frequencies, with the atoms that move in each", "method": {"name": "lattice dynamics at Γ, starting from the crystal as relaxed in vdW-DF2", "program": "VASP 6.6.1", "run_in": "vdW-DF2", "as_run": ["VASP calculated the vibrations at Γ from displacements in vdW-DF2, for the relaxed crystal."], "in_general": "The harmonic frequencies at the zone centre of the primitive cell are calculated in the ground state's own method and magnetic order, for a metal or an insulator. They leave out the longitudinal shift, anharmonicity and the rest of the zone, so they can't show that a crystal is stable. Against 15 or more crystals' measurements, r²SCAN's and HSE06's highest frequency was typically 2 or 3% off, more if soft. Our DFT code gives the force constants, or VASP the forces on displaced atoms, from which our own scripts take them. The scripts impose the crystal's symmetry and the acoustic sum rule, and find the modes.", "caveats": ["Our PAW files hold the 4f electrons of Nd in the core, as those of a trivalent ion, so its 4f moments and levels are left out unless a method treats that shell by name."]}, "notes": ["VASP calculated the vibrations at Γ from displacements in vdW-DF2, for the relaxed crystal."], "structure": {"origin_choice": 2, "cell": {"a": 7.496, "c": 6.601}, "sites": [["Nd", "4a", 0, 0.75, 0.125], ["V", "4b", 0, 0.25, 0.375], ["O", "16h", 0, 0.0702, 0.207]], "relaxed_in": "vdW-DF2", "starting_structure": "a measured one from the Crystallography Open Database"}, "values": {"lowest_optical_vibration_at_Γ_in_cm⁻¹": 86, "highest_vibration_at_Γ_without_the_longitudinal_shift_in_cm⁻¹": 835}, "notes_on_the_results": {"notes": ["Optical vibrations at Γ in cm⁻¹, each with the element that has the largest share of its kinetic energy: 86 (100% O), 111 (×2, 64% Nd), 121 (89% Nd), 148 (×2, 64% O), 159 (100% O), 162 (×2, 37% Nd), 204 (45% O), 230 (×2, 63% O), 232 (51% O), 248 (×2, 93% O), 256 (100% O), 298 (×2, 79% O), 324 (100% O), 364 (100% O), 364 (×2, 88% O), 425 (68% O), 428 (100% O), 454 (78% O), 734 (×2, 67% O), 760 (62% O), 766 (66% O), 771 (×2, 69% O), 824 (100% O), 835 (100% O). In a polar crystal these are the transverse frequencies.", "Each element's frequency in cm⁻¹, if one of its atoms moved in every primitive cell, all in step, with the other atoms held, as a root mean square over sites and directions: Nd 136, V 480 and O 462. The root mean square of all the frequencies at Γ, with the three acoustic ones as zero, is 429 cm⁻¹."]}, "run_times": {"this_calculation": ["VASP, vdW-DF2 forces in one displaced cell for Γ phonons, 8 runs (12 atoms, 72 k-points): 1.7 to 3.2 min each on 16 vCPUs, summing to 19 min."]}}